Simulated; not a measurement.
{"formula": "Tl2PbUBr8", "space_group": "P-1", "property": "effective masses", "method": {"name": "r²SCAN+U without spin–orbit coupling or phonons, as the bare bands' conductivity masses, averaged over each edge's carriers at 300 K", "program": "The DFT code and BoltzTraP2 26.3.1", "known_error": "We have no test on magnets or on bands as narrow as its electrons', whose masses depend strongly on the functional and the U, and whose real carriers often hop as small polarons."}, "notes": ["A carrier's mass is the harmonic mean over directions.", "The distance to the next band is the least at one k-point, among the states within 0.1 eV of the edge.", "A density-of-states mass is that of one band with both spins which would hold as many carriers.", "The moments are held in their order, which a real crystal may have lost at 300 K. Another order, even of nearly the same energy, can halve or double a heavy mass.", "Values are capped at 50 mₑ. A heavier mass is only rough, and the interpolation's noise can make it far too light.", "These masses can depend strongly on the U, and with the same U two codes differed by a quarter in one of our tests. Real carriers in such a crystal may hop as small polarons, which are left out.", "In reality an actinide's 5f bands are much changed by spin–orbit coupling and by correlation, which are left out, so the figures for any edge that is made of them are only a rough guide.", "Coordinates of k are in the reciprocal axes of the conventional cell.", "The remaining notes are on the crystal's structure and ground state.", "The ground state's moments on uranium are the spins alone, without the orbital moments that spin–orbit coupling brings. The real moments on uranium, and their order, may be quite different, or they may vanish.", "An order of f orbitals can distort a crystal far more here than it really does.", "Without spin–orbit coupling, the gap in r²SCAN+U of a compound of Pb, Bi or Po can be far wider than the real one, as it is in PbTe and Bi₂Te₃.", "With spin–orbit coupling a gap in r²SCAN+U is usually too narrow, so it needn't be nearer the real one than the gap without.", "r²SCAN+U can choose the wrong magnetic order, or give one to a crystal that really has none."], "caution": "The crystal's structure or ground state is in some doubt; see the notes after the results.", "values": {"electron_mass_mₑ": 50, "electron_masses_by_direction_mₑ": {"at 8° from b": 24, "at 15° from the normal to the bc plane": "over 50", "normal to the ab plane": "over 50"}, "electron_density_of_states_mass_mₑ": 10, "effective_density_of_conduction_states_at_300_K_per_cm3": 8.1e+20, "conduction_bottom_at": "zone-boundary point k = (0.5, 0.5, 0)", "distance_to_the_next_conduction_band_of_its_spin_eV": 0.07, "distance_to_the_conduction_bottom_of_the_other_spin_eV": 0.96, "hole_mass_mₑ": 2.9, "hole_masses_by_direction_mₑ": {"at 11° from [1−11]": 1.7, "at 18° from [1−1−1]": 3.3, "at 2° from [110]": 7.1}, "hole_density_of_states_mass_mₑ": 3.7, "effective_density_of_valence_states_at_300_K_per_cm3": 1.8e+20, "valence_top_at": "zone-boundary point k = (0, 0.5, 0.5)", "distance_to_the_next_valence_band_of_its_spin_eV": 0.01, "distance_to_the_valence_top_of_the_other_spin_eV": 0.05}, "structure": {"cell": {"a": 7.307, "b": 8.011, "c": 8.897, "alpha": 74.88, "beta": 72.97, "gamma": 73.8}, "sites": [["Tl", "2i", 0.4348, 0.3752, 0.2764], ["Pb", "1a", 0, 0, 0], ["U", "1b", 0, 0, 0.5], ["Br", "2i", 0.1721, 0.6458, 0.5557], ["Br", "2i", 0.2118, 0.6257, 0.0236], ["Br", "2i", 0.2497, 0.0742, 0.6535], ["Br", "2i", 0.2632, 0.0489, 0.1957]], "relaxed_in": "r²SCAN+U (U = 1 eV on uranium)", "starting_structure": "a calculated one from the Alexandria database"}, "ground_state": {"method": "r²SCAN+U", "program": "dft", "energy_above_hull_meV_per_atom": 42, "magnetic_order": "ferromagnetic", "kind_of_order_is_decided_in_this_method": false}, "notes_on_the_results": {"notes": ["Electrons, whose edge lies at the zone-boundary point k = (0.5, 0.5, 0): 24.0 mₑ at 8° from b, 62 at 15° from the normal to the bc plane and 390 normal to the ab plane, with a harmonic mean of 49.7. Their density-of-states mass, that of one band with both spins which would hold as many carriers as all their valleys do, is 10.1 mₑ. At the edge's own wavevector, the next band of its spin lies 0.10 eV higher. Among the states within 0.1 eV of the edge, that vertical distance falls to about 0.07 eV. The other spin's edge lies about 0.96 eV higher.", "The remaining notes are on the crystal's structure and ground state.", "The crystal's relaxation moved far from the starting structure.", "The crystal's relaxation began in space group P2/m with 12 atoms in the primitive cell, and didn't keep that symmetry.", "The magnetic order is undecided, since the lowest states are too close to rank with confidence."]}, "run_times": {"this_property": ["r²SCAN+U single point with band energies, 5 runs (12 atoms, 80 k-points, spin-polarised): from 1.9 min (bands at 62 k-points) to 3.6 min (bands at 320 k-points) on 16 vCPUs (Intel Xeon), summing to 13 min.", "BoltzTraP2, band interpolation and Boltzmann transport (12 atoms, 11 bands, 601 irreducible k-points): 7 s on 4 vCPUs (Intel Xeon).", "Together these used 3.6 vCPU-hours."]}}